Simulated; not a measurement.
{"film": "amorphous Ga₂O₃", "defect": "an oxygen vacancy", "series": "Oxygen vacancies in amorphous Ga₂O₃, from site to site", "method": "Plane-wave PAW DFT in our DFT code, at the one k-point (¼, ¼, ¼) and at the film's own fixed lattice. r²SCAN found the structures, with the middle of a smooth cutoff at 330 eV in the searches and then at 540 eV. HSE06, DD-PBE0 and HISS are single points at those structures, at 510 eV. DD-PBE0 has 1/ε∞ = 0.307 of exact exchange, by the film's calculated ε∞, and HISS is a double range-separated hybrid. An even number of electrons was relaxed without spin, and then tested for a lower magnetic state in r²SCAN, but in the hybrids only at saddles with a narrow gap. \"HSE06, relaxed\" is no single point, but has each structure converged again in HSE06. At each charge DFT relaxed starting structures about the site, and for a full shell that stayed there a learned potential proposed more. The lowest form at the site was taken, which needn't be the lowest in the cell. Where hops were searched, it then settled, step by step, into any lower minimum that it reaches with its electrons kept, either over less than 0.2 eV or, if that minimum is no hop away, by a way no higher than its lowest hop. Values are for the settled form unless they say otherwise. A vacancy lies at that O site of the perfect film which is left over when all O are matched to those by the least movement, so it can move while trapped electrons stay on some of the same metals. An ionised one often settles at another site, and its main level then includes that move. Annealing, which wasn't done, would let an ionised one find lower sites and the glass close up further about it, and so raise its levels. A formation energy has the Fermi level at the conduction edge, counts O from ½O₂ and H from ½H₂ at rest, and has Kumagai and Oba's correction for a charge's images. A level (q/q′) is the Fermi level at which those charges tie. Levels are counted from the same method's conduction edge in the perfect cell, with its atoms at rest, so a negative one is in the gap and a positive one in the band. That edge is at Γ, from a 2×2×2 mesh. Electrons that spread over more than a quarter of the atoms are the band's, and give no value. Atoms' shares and charges, lengths and harmonic wavenumbers are r²SCAN's. A free energy adds the ideal gas and three modes for each atom that comes or goes, and no other change in the film's vibrations or edges. To see whether the glass itself had relaxed, each full shell's form was undone, with any missing O put back in the best of up to 25 holes. A form one hop away wasn't, and may include such a gain. It's the end of one of the lowest few hops, and others may end lower. In, Ga and Zn count as bonded to O within 2.65, 2.35 and 2.5 Å, and to H within 2.45, 2.2 and 2.25. A bond to O is broken or made if it passes that by 0.15 Å on both sides. Coordinates are in Å from the O, the vacant site, the H or the middle of two H.", "film's_making": "The film is modelled by 8 cubic, periodic and stoichiometric cells of 180 atoms, with no surface and no hydrogen of their own. A learned potential cooled each from a melt, at 10 K/ps from 1,900 to 700 K, at no pressure. r²SCAN relaxed the cells to zero pressure, though a cube keeps a shear stress of about 1 GPa, and aged them: it put a vacancy (neutral, and +2) or a proton at each O, or a hydride beside each metal atom, relaxed, undid that and relaxed again, and kept any form that was over 0.04 eV lower with no O–O or metal–metal bond. A wider search can still find lower ones. A sputtered or ALD film isn't made so, and its structure may differ.", "known_errors": "At 34 sites r²SCAN's search was repeated with twice the effort and another seed. Of their 60 forms, 49 kept their energy within 0.05 eV. Seven came out lower, by up to 0.4 eV (about 30% of r²SCAN's gap), and four higher, by up to 0.75. Forms in five compositions were relaxed again in cells eight times as large, in r²SCAN at the lower cutoff and with no new search. Some bare vacancies then gave their electrons to the band, and fell by 0.4 to 1.5 eV (30% of r²SCAN's gap or more), so the small cell can hold forms that a film wouldn't. They were all three neutral ones whose filled level lay within 0.3 eV of the conduction edge, three of 13 from there to 0.7, and seven of nine at +1 within 0.6, but none of 13 deeper forms. With electrons kept at the defect, 39 levels moved by 0.05 eV (root mean square; 4% of that gap), and 81 formation energies by 0.06, but 20 others, in which more than five atoms move over 0.5 Å, by 0.18 (15%). At the same structures, 16 r²SCAN levels differed in VASP by 0.04 eV, and 40 formation energies by 0.07 (root mean squares; 3 and 5% of the gap). From each method's conduction edge, 29 levels lay on average 0.57 eV higher in r²SCAN than in the RPA with G₀W₀'s edge, and 0.40 higher in HSE06 (19 and 14% of G₀W₀'s gap). DD-PBE0's and HISS's differed from the RPA's by 2 and 5% of it (root mean squares), though their gaps are 17% wider. Where the ionised vacancy barely stays at its site, how far it settles depends on the search. ", "lab_check": "We found no measured thermodynamic level or formation energy of this defect in an amorphous film, so those and their trends with composition are unchecked. In crystalline ZnO, each method makes the vacancy deep, with no stable +1 charge, as is observed. Its filled level's depth there was 32% (1.0 eV) less than its absorption peak's energy in HSE06, which misses our bar of 0.8 eV, and 9 to 11% less in DD-PBE0 and HISS. With no bar set, 53 neutral vacancies' filled levels in amorphous InGaZnO₄ were compared with the mean optical depths of states in two sorts of transistor, which were put down to vacancies only by comparison with DFT. On average HSE06's were 17 and 31% too shallow, DD-PBE0's 36 and 13% too deep, and HISS's within 15%. HSE06's gap of amorphous InGaZnO₄ is 21% under measured ones, and DD-PBE0's and HISS's are 8 to 9% over.", "cell": {"atoms": "Ga72 O108", "side_Å": 12.8, "film's_density_g/cm³": 5.26}, "site": "cell 7, site 75 (Ga2), an O that was chosen at random, apart from its cell's others", "that_O_in_the_perfect_film": {"its_metals_(and_how_many_O_each_has)": "Ga at 1.78 Å (4 O), Ga at 1.83 Å (5 O)", "Bader_charge_e": -1.3, "electron's_potential_energy_over_the_mean_at_O_eV": 0.44, "atoms_within_3.5_Å_xyz": "O 0.00 0.00 0.00; Ga -0.56 0.88 1.45; Ga 1.71 -0.63 0.01; Ga -0.15 -1.12 -2.17; O 1.63 -0.92 -1.89; O -0.98 -2.49 -1.07; O -0.94 0.49 -2.69; O 1.66 -2.49 0.13; O 0.79 1.25 2.63; O -1.87 -0.04 2.54; O 3.08 0.58 0.31; O 2.14 -1.06 2.22; O -1.76 2.28 1.62; O -3.24 -0.69 -0.70"}, "cell's_gap_eV": {"r²SCAN": 2.29, "HSE06": 3.44, "DD-PBE0": 4.74, "HISS": 4.49, "HSE06, relaxed": 3.46}, "calculated_static_permittivity_in_the_correction": 11.1, "charges": [{"charge": "+2", "starting_structures": "28, of which 3 went to another place or bonding", "film's_change": {"furthest_move": "Ga by 1.52 Å", "move_over_0.5_Å": "4 Ga and 5 O", "bonds_broken": "7 Ga–O", "bonds_made": "6 Ga–O"}, "atoms_within_3.5_Å_xyz": "O -0.34 -1.59 1.88; Ga -0.07 -1.18 -2.23; O -0.85 -2.38 -0.99; O -0.83 0.48 -2.57; O 1.73 -1.03 -1.93; Ga 2.70 -1.08 -0.35; O 0.84 1.28 2.68; O -1.58 2.43 1.10; Ga -0.93 1.60 2.55; O 3.08 0.56 0.41; O 1.87 -2.60 0.23; O -3.17 -0.76 -0.74; Ga 1.25 -2.42 1.98", "formation_energy_eV": {"r²SCAN": 4.67, "HSE06": 5.01, "DD-PBE0": 6.1, "HISS": 5.97, "HSE06, relaxed": 5.04}, "of_which_the_images'_correction_in_r²SCAN_eV": 0.47, "a_lower_form_one_hop_away": {"hop": "the vacancy moves", "barrier_in_r²SCAN_eV": 0.77, "formation_energy_eV": {"r²SCAN": 4.39, "HSE06": 4.93, "DD-PBE0": 6.26, "HISS": 6.51, "HSE06, relaxed": 4.97}}}, {"charge": "+1", "starting_structures": "3, of which 1 gave electrons to the conduction band", "trapped_electrons": {"of_the_highest_filled_level": "Ga with 3 O has 35% (and gains 0.56 e), Ga with 4 O has 11% (and gains 0.18 e)", "closest_of_those_metals": "Ga–Ga at 3.07 Å, against 3.08 in the perfect film"}, "film's_change": {"furthest_move": "O by 0.28 Å"}, "trapped_electrons'_Kohn–Sham_level_eV": {"r²SCAN": -2.22, "HSE06": -2.97, "DD-PBE0": -4.16, "HISS": -3.76}, "formation_energy_eV": {"r²SCAN": 5.28, "HSE06": 5.48, "DD-PBE0": 6.13, "HISS": 6.31}, "of_which_the_images'_correction_in_r²SCAN_eV": 0.14}, {"charge": "0", "starting_structures": "21, of which 3 gave electrons to the conduction band and 1 trapped their charge elsewhere in the film", "trapped_electrons": {"of_the_highest_filled_level": "Ga with 3 O has 15% (and gains 0.66 e), Ga with 3 O has 13% (and gains 0.58 e)", "closest_of_those_metals": "Ga–Ga at 2.49 Å, against 3.08 in the perfect film"}, "film's_change": {"furthest_move": "Ga by 0.44 Å"}, "atoms_within_3.5_Å_xyz": "Ga 1.35 -0.40 0.06; Ga -0.40 0.81 1.36; O 1.49 -0.76 -1.85; Ga -0.18 -1.20 -2.38; O 1.51 -2.26 0.19; O -0.96 -2.38 -1.07; O -0.94 0.46 -2.66; O 2.96 0.56 0.35; O -1.77 -0.06 2.48; O 0.79 1.29 2.72; O -1.66 2.22 1.55; O 2.14 -1.07 2.40; O -3.25 -0.70 -0.73", "trapped_electrons'_Kohn–Sham_level_eV": {"r²SCAN": -2.1, "HSE06": -2.98, "DD-PBE0": -4.18, "HISS": -3.79, "HSE06, relaxed": -2.98}, "formation_energy_eV": {"r²SCAN": 3.43, "HSE06": 3.3, "DD-PBE0": 3.41, "HISS": 3.68, "HSE06, relaxed": 3.3}}], "level_(+2/0)_from_the_conduction_edge_eV": {"r²SCAN": -0.62, "HSE06": -0.85, "DD-PBE0": -1.34, "HISS": -1.15, "HSE06, relaxed": -0.87}, "that_level_with_the_lower_forms_one_hop_away_eV": {"r²SCAN": -0.48, "HSE06": -0.81, "DD-PBE0": -1.43, "HISS": -1.42, "HSE06, relaxed": -0.84}, "stable_charge_at_the_conduction_edge,_before_any_hop": {"r²SCAN": "0", "HSE06": "0", "DD-PBE0": "0", "HISS": "0", "HSE06, relaxed": "0"}, "those_methods_agree_on_it": true, "levels_with_every_charge_at_the_chosen_site_eV": {"(+2/+1)": {"r²SCAN": 0.61, "HSE06": 0.47, "DD-PBE0": 0.03, "HISS": 0.34}, "(+1/0)": {"r²SCAN": -1.85, "HSE06": -2.18, "DD-PBE0": -2.72, "HISS": -2.63}}, "correlation_energy_U_there,_the_second_electron's_level_less_the_first's_eV": {"r²SCAN": -2.46, "HSE06": -2.65, "DD-PBE0": -2.75, "HISS": -2.96}, "repeats": [{"method": "Exact exchange with RPA correlation in our DFT code, on r²SCAN's orbitals, with a screening cutoff of 200 eV and at the same k-point and structures. The program warns of so coarse a mesh, but in one InGaZnO₄ cell a 2×2×2 one moved a level and two barriers by under 0.01 eV (about 1% of a barrier). The gap and the edge are G₀W₀'s, on r²SCAN, with a 2×2×2 mesh and a screening cutoff of 100 eV, and the images' correction is r²SCAN's.", "cell's_gap_eV": 4.13, "level_(+2/0)_from_the_conduction_edge_eV": -1.33}], "notes": ["At charge +2, the film doesn't go back once the defect is undone, but in r²SCAN stays 0.70 eV over where it began.", "At charge +1, relaxing in HSE06 led to another structure, with a move of 1.0 Å, so that has no value."], "note_on_the_runs": "A run of rough relaxations has up to four, with the time of all and the steps of the longest.", "run_times": ["rough r²SCAN relaxations of a search, in our DFT code, 30 runs (179 to 180 atoms): 64 to 745 s each on 8 vCPUs (AMD EPYC, Intel Xeon).", "relaxations with a learned potential, and not DFT, 2 runs (179 atoms): 6 s each on one shared H100.", "r²SCAN relaxation and single point, in our DFT code, 4 runs (179 to 180 atoms): 254 to 323 s each on 8 vCPUs (AMD EPYC).", "single points in HSE06, DD-PBE0, HISS, with the search for lower states, in our DFT code, 4 runs (179 to 180 atoms): 34 to 85 s each on one H200.", "HSE06 relaxation and single point, in our DFT code, 4 runs (179 to 180 atoms): 18 to 44 s each on one H200.", "rough r²SCAN relaxations of a search, in our DFT code (179 atoms): 575 s on 4 vCPUs (AMD EPYC).", "the molecule O₂ in each method, in our DFT code (2 atoms): 46 s on one H200.", "r²SCAN force constants by finite differences, in our DFT code (180 atoms): 282 s on 8 vCPUs (AMD EPYC).", "single point with r²SCAN, then GW, in our DFT code (180 atoms): 33 s on one H200.", "single point with r²SCAN, then the RPA, in our DFT code, 2 runs (179 atoms): 76 to 78 s each on one H200.", "rough r²SCAN relaxations of a search, in our DFT code (180 atoms): 12 s on one H200.", "r²SCAN relaxation and single point, in our DFT code (180 atoms): 14 s on one H200.", "single points in r²SCAN, HSE06, DD-PBE0, HISS, with the search for lower states, in our DFT code (180 atoms): 116 s on one H200.", "single points in HSE06, with the search for lower states, in our DFT code (180 atoms): 36 s on one H200."]}